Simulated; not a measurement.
{"formula": "CaTiAs2", "space_group": "R-3m", "property": "Bader charges", "method": {"name": "r²SCAN, with Bader's analysis of the density", "program": "our DFT code", "known_error": "In our tests on over 100 crystals, our DFT code's and VASP's mean charges of an element differed by 0.01 e in the median, and by about 0.3 e at most, in perchlorates, where our DFT code's match a calculation with all the electrons."}, "notes": ["A Bader charge is not an oxidation state: in a salt it's usually smaller, and in an alloy it also counts how the atoms share the space.", "Our own script averages the atoms' charges, and gives any maximum of the density on a bond between two like atoms of a non-metal or metalloid to those atoms.", "Electrons between the atoms, as in an electride, count as an atom's unless the density has a maximum there."], "structure": {"cell": {"a": 3.821, "c": 20.081}, "sites": [["Ca", "3a", 0, 0, 0], ["Ti", "3b", 0, 0, 0.5], ["As", "6c", 0, 0, 0.2377]], "relaxed_in": "r²SCAN", "starting_structure": "a calculated one from the Alexandria database"}, "values": {"mean_charges_e": {"Ca": 1.39, "Ti": 1.57, "As": -1.48}, "mean_basin_volumes_Å3": {"Ca": 13.5, "Ti": 10.7, "As": 30.2}}, "ground_state": {"method": "r²SCAN", "program": "our DFT code", "energy_above_hull_meV_per_atom": 0, "magnetic_order": "none"}, "run_times": {"this_property": ["Our DFT code, r²SCAN single point with Bader charges (4 atoms, 2,916 k-points): 24 s on 4 vCPUs (AMD EPYC)."]}}